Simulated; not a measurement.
{"formula": "Tl3YPu2Se6", "space_group": "C2/m", "property": "band gap", "method": {"name": "HSE06, without phonons or spin–orbit coupling", "program": "dft", "known_error": "We have no test on such magnets, and in our tests on four magnetic dioxides of actinides HSE06 missed the measured gap by 0.3 eV on average."}, "notes": ["Whether the gap is direct is judged in the zone of the magnetic cell, which is twice as large as the crystal's primitive cell and folds its bands.", "Spin–orbit coupling, which is left out, splits a partly filled f shell, and may change this gap markedly.", "The remaining notes are on the crystal's structure and ground state.", "A partly filled 5f shell has several states in r²SCAN, and a calculation can end in one that is up to 0.1 eV per atom above the lowest, with another gap and another ranking of the magnetic orders.", "r²SCAN puts the filled 5f levels of plutonium too high and the empty ones too low, so the real gap may be much wider than r²SCAN's.", "r²SCAN+rVV10 can choose the wrong magnetic order, or give one to a crystal that really has none."], "caution": "The crystal's structure or ground state is in some doubt; see the notes after the results.", "structure": {"cell": {"a": 7.279, "b": 12.725, "c": 8.015, "beta": 107.89}, "sites": [["Tl", "2a", 0, 0, 0], ["Tl", "4g", 0, 0.3318, 0], ["Y", "2d", 0, 0.5, 0.5], ["Pu", "4h", 0, 0.1665, 0.5], ["Se", "4i", 0.2411, 0, 0.7088], ["Se", "8j", 0.2332, 0.3362, 0.7075]], "relaxed_in": "r²SCAN+rVV10", "starting_structure": "a calculated one from the Alexandria database"}, "values": {"band_gap_eV": 1.98, "gap_type": "direct", "least_direct_gap_eV": 1.98, "band_gap_with_spin_orbit_eV": null}, "ground_state": {"method": "r²SCAN+rVV10", "program": "dft", "energy_above_hull_meV_per_atom": 0, "band_gap_eV": 0.84, "band_gap_with_spin_orbit_eV": 0.71, "magnetic_order": "antiferromagnetic", "kind_of_order_is_decided_in_this_method": false}, "notes_on_the_results": {"notes": ["HSE06 with spin–orbit coupling isn't set up here for magnets. The change that the coupling makes in r²SCAN+rVV10 would leave a gap of 1.85 eV, but what it does to this partly filled shell there needn't hold in HSE06.", "The remaining notes are on the crystal's structure and ground state.", "The ground state's moments on plutonium are the spins alone, without the orbital moments that spin–orbit coupling brings. The real moments on plutonium, and their order, may be quite different, or they may vanish.", "The ground state's band edges weren't searched for again with spin–orbit coupling, so its gap with that may be too wide."]}, "run_times": {"this_property": ["HSE06 single point with band energies, 2 runs (24 atoms, 12 k-points, bands at 3 k-points, spin-polarised): 21 to 36 min each on 32 vCPUs (Intel Xeon).", "PBEsol+U single point, 2 runs (24 atoms, 4 k-points, spin-polarised): 47 s to 2.4 min each on 4 vCPUs (Intel Xeon).", "PBEsol+U search for the lowest filling of the orbitals (24 atoms, 4 k-points, spin-polarised, light settings): 13 min on 4 vCPUs (Intel Xeon).", "Together these used 32 vCPU-hours."]}}